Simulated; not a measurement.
{"formula": "MgMnAlS4", "space_group": "Imma", "property": "magnetic ground state among collinear orders", "method": {"name": "r²SCAN", "program": "dft", "known_error": "On metals of V to Ni other than oxides and halides in our tests, it told rightly whether a magnet has a net moment or is an antiferromagnet in 82 of 96, made strong magnets' net moments 14% too large on average, and gave moments to 13 of 22 that have no magnetic order. Its competing phases and elements may have used any of our builds. Put on one zero, their energies agreed within 0.13 meV per atom in nine of ten, but about one magnetic run in fifty ended in another state."}, "notes": ["The moments are spins alone, and a site's is that within a sphere whose radius is about 0.4 of its atom's shortest bond.", "A label such as S1 counts that element's sites, in the structure's order.", "The polarisation is averaged over about 0.1 eV.", "Without a U, r²SCAN can turn an insulating sulfide or selenide with moments into a metal, as r²SCAN did GaV₄S₈ in our tests, though most such metals had no gap in HSE06 either.", "r²SCAN can give a metal moments that are too large, or that the real one lacks, and can choose the wrong order."], "caution": "Some of these results are doubtful; see the notes after them.", "values": {"magnetic_order": "ferromagnetic", "kind_of_order_is_decided_in_this_method": true, "net_moment_μB_per_formula_unit": 4.0, "magnetisation_T": 0.35, "site_moments_μB": {"Mn": 3.79, "S1": -0.04}, "spin_polarisation_at_fermi_level_percent": 100, "whole_band_gap_of_the_insulating_spin_eV": 2.08, "list_of_orders": [{"order": "parallel spins", "energy_meV_per_magnetic_atom": 0}, {"order": "spins opposed in none of the Mn–Mn pairs at 3.67 Å, 1/4 at 6.19 Å and half at 7.29 Å", "energy_meV_per_magnetic_atom": 17.0}, {"order": "spins opposed in none of the Mn–Mn pairs at 3.67 Å, half at 6.19 Å and all at 7.29 Å", "energy_meV_per_magnetic_atom": 31}, {"order": "spins opposed in all of the Mn–Mn pairs at 3.67 Å, all at 6.19 Å and none at 7.29 Å", "energy_meV_per_magnetic_atom": 38}]}, "structure": {"cell": {"a": 7.294, "b": 7.341, "c": 10.008}, "sites": [["Mg", "4e", 0, 0.25, 0.6261], ["Mn", "4a", 0, 0, 0], ["Al", "4c", 0.25, 0.25, 0.25], ["S", "8h", 0, 0.0277, 0.241], ["S", "8i", 0.2292, 0.25, 0.0119]], "relaxed_in": "r²SCAN", "starting_structure": "a calculated one from the Materials Project"}, "ground_state": {"method": "r²SCAN", "program": "dft", "energy_above_hull_meV_per_atom": 42}, "notes_on_the_results": {"notes": ["By their coarse meshes of k-points, the list's energies can be several meV off.", "This is the lowest state found from 11 collinear starts. The list's distances and energies, per Mn, are from rougher runs with fewer k-points, on the structure relaxed from parallel spins. With the two compared states relaxed and with the full k-points, the best other state of short period (spins opposed in none of the pairs at 3.67 Å, half at 6.19 Å and all at 7.29 Å) lies 30 meV per Mn higher. An order that turns over less often, as with two layers up and two down, or unevenly, as with one spin in four, lies closer to parallel spins, at +15.0 meV per Mn with the full k-points, but isn't counted as the best other state. The list leaves out further states, from +53 up.", "It is a half-metal, with its gap in the minority spin."]}}